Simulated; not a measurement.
{"material": "amorphous SiO₂/largely crystalline HfO₂ with an oxide layer of Ti, at 10.9×10¹⁴ cations/cm²", "family": "thinner and thicker dipole layers between amorphous silica and largely crystalline hafnia", "design": {"dopant": "Ti", "codopant": null, "share": 50, "cations": 12}, "added_cations_1e14_per_cm2": {"Ti": 10.88}, "method": "Learned potentials made this structure. NEP89 quenched the two films, and PET-MAD relaxed them, and then, with every mass set to 25 u, melted the middle of the stack at 5000 K, held it at 3200 K for 4.5 ps, cooled it to 1400 K in 9 ps and then to 100 K, and relaxed it. r²SCAN at 500 eV (PAW, Γ point, dipole correction) then relaxed it for up to 12 steps, towards 0.12 eV/Å. Atoms tagged 0 stayed where the potentials put them, and those tagged 2 moved as one body. The undoped stacks' and crystalline oxides' values were calculated beforehand in the DFT code, with the same PAW files. A threshold shift is the vacuum step of a blank, which is the same stack with a layer of HfO₂, less this stack's. The blank's layer has as many cations as this one. What HSE06 adds to the blank is taken from a blank with eight. No cell was tested for whether bonds still join the silica to the hafnia.", "check_against_measurements": "At this dose the method failed its check. With La, Al and Y, mean shifts from the blank were 0.37 V off, where predicting no shift gives 0.29, though the three came out in the measured order. From the stack with no layer, which wasn't the check's zero, they were 0.20 V off. The measured values were interpolated or scaled from other doses, and the other elements and quantities are unchecked at this one. Measured with Ti alone, in other stacks: about +0.25 V for 1 nm of its oxide (Maeng et al., Applied Physics Letters 96, 082905, 2010).", "limits": "There is no silicon channel, gate metal or fixed charge, and the layer was put at the interface by hand. The potentials have no explicit long-range electrostatics. PET-MAD's energies favour large dipoles more than r²SCAN's do, so it probably exaggerates differences between layers. The slab's free faces can set its gap. The melt's height is fixed by an assumed volume for each oxide, which the added thickness mostly repeats.", "note": "This is one small glass. Its step scatters from glass to glass by 0.6 to 1.2 V, depending on the layer, so only the mean of many is a prediction. A state's shares are as the DFT code divides it among the atoms, and another division would give other shares.", "zero_of_the_shifts": "The blank only adds HfO₂ to HfO₂, which should shift nothing, yet its vacuum step lies 0.41 ± 0.05 V from that of the stack with no layer, for an unknown cause. So the zero of these shifts is unsure by about that much, and those from the blank were mostly more negative than the measured ones. This layer's mean shift is negative from the blank and positive from the stack with no layer, so the calculation doesn't show which way it moves a threshold.", "threshold_shift_of_all_cells_V": {"mean": -0.198, "standard_error": 0.073, "cells": 126, "mean_from_the_stack_with_no_layer": 0.211}, "r2SCAN": {"vacuum_step_hafnia_less_silica_eV": -0.269, "slab_gap_eV": 2.083, "highest_filled_state_shares": {"Si": 0.0, "O": 0.95, "Hf": 0.05, "Ti": 0.0}, "lowest_empty_state_shares": {"Si": 0.01, "O": 0.19, "Hf": 0.0, "Ti": 0.8}, "threshold_shift_V": -1.095, "largest_force_left_eV_per_angstrom": 0.101, "dopants": {"Ti": {"effective_coordination_number": 4.25, "oxygen_bond_angstrom": 1.86, "share_of_its_oxygens_on_Si": 0.44, "share_of_its_oxygens_on_Hf": 0.38}}, "Si_O_Si_bridges": 40, "oxygens_on_one_Si": 16, "O_O_bonds": 0}, "structure_from_the_learned_potentials": {"cell_angstrom": [10.5, 10.5, 30.0], "elements": "Si O O O O Si Si O O O Si O Si O O Si Si O Si Si O O O O O O O Si O O Si O O O O O O O Si O Si Si O O Si O Si O O O O Si O O O O Si O O O Si O O Si O O Si O O Si Si Si O O O O Hf O O Hf Hf O O O O O Hf O O O O O Hf O O O Hf O O O O O O Hf O O Hf Hf Hf O O O O O Hf O O Hf Hf Hf O O Hf O O Hf O O O O Hf Hf O O Hf O Hf O Hf Hf O Hf Hf O Ti O Ti O O O O O O O Ti Ti O O Ti Ti Ti Ti O O O O Ti O O Ti Ti O Ti O O O O O O O", "tags": "111110100100100011010101010011010011110010011010100100100001111001011011112111211211121112121122212211112122121221111112222221212122112222122222111111111111111111111111111111111111", "positions_angstrom": [[9.089, 5.245, 16.372], [7.187, 9.302, 12.067], [2.901, 8.245, 11.624], [7.614, 8.485, 14.545], [8.944, 5.562, 19.404], [1.683, 9.349, 5.846], [9.138, 6.883, 9.537], [3.358, 4.165, 8.442], [4.925, 0.256, 5.604], [7.976, 7.818, 10.21], [9.61, 0.079, 6.031], [5.833, 0.377, 8.071], [3.507, 1.778, 11.535], [0.012, 7.313, 8.723], [5.95, 8.423, 5.275], [5.747, 9.278, 8.341], [8.638, 2.251, 9.907], [2.896, 0.313, 11.844], [7.364, 8.308, 6.119], [7.047, 3.717, 12.106], [2.105, 6.207, 7.69], [8.044, 4.966, 12.276], [8.967, 1.576, 5.853], [9.772, 3.395, 10.078], [4.511, 8.769, 7.395], [5.652, 9.064, 9.904], [7.072, 8.589, 7.702], [4.584, 9.181, 5.801], [9.149, 0.75, 10.39], [4.286, 8.542, 16.027], [1.116, 0.447, 8.152], [2.613, 2.991, 12.274], [8.209, 4.13, 6.543], [3.106, 8.949, 5.123], [9.102, 6.804, 15.884], [10.072, 9.099, 14.771], [7.412, 2.716, 10.893], [5.567, 4.341, 11.998], [8.014, 2.541, 6.775], [8.266, 6.064, 8.443], [7.114, 9.752, 13.585], [0.682, 6.831, 7.318], [0.907, 7.991, 6.24], [2.108, 9.356, 13.918], [6.622, 8.294, 10.943], [1.533, 2.036, 8.136], [0.173, 0.4, 10.87], [8.243, 2.182, 8.347], [1.595, 4.852, 10.052], [2.145, 10.183, 7.158], [6.48, 2.259, 6.367], [2.124, 9.486, 12.292], [10.131, 0.107, 7.588], [10.202, 5.732, 6.662], [0.033, 0.614, 16.675], [7.892, 6.78, 5.95], [8.597, 5.654, 6.893], [3.987, 2.076, 7.176], [8.492, 9.428, 5.711], [9.788, 6.195, 10.829], [9.493, 5.662, 12.314], [3.663, 6.408, 9.938], [7.051, 2.993, 13.602], [5.31, 1.259, 6.808], [0.48, 10.253, 5.152], [3.502, 2.039, 9.915], [3.064, 2.584, 8.375], [1.109, 10.392, 9.641], [5.534, 7.276, 11.61], [2.675, 5.5, 9.01], [3.91, 6.982, 11.445], [9.159, 7.79, 14.64], [1.711, 0.235, 19.173], [8.332, 2.019, 16.278], [1.96, 9.336, 23.063], [0.63, 2.605, 18.059], [7.197, 9.583, 19.356], [5.348, 8.684, 19.294], [8.958, 9.336, 23.061], [3.495, 9.546, 19.574], [1.961, 6.789, 20.74], [3.71, 9.009, 24.876], [1.946, 5.184, 18.916], [10.458, 5.057, 17.251], [10.358, 0.12, 21.243], [1.955, 1.363, 22.861], [0.074, 4.266, 19.405], [1.885, 8.215, 19.238], [3.676, 5.512, 20.971], [5.459, 4.084, 23.062], [4.33, 2.977, 20.287], [8.96, 4.088, 23.065], [5.411, 7.056, 20.764], [5.497, 1.647, 15.828], [3.708, 1.317, 24.816], [0.208, 6.569, 24.826], [3.71, 10.448, 23.345], [0.197, 7.974, 21.088], [7.209, 6.568, 24.821], [1.96, 4.087, 23.06], [8.78, 3.092, 18.87], [7.254, 0.221, 21.137], [4.013, 0.209, 21.084], [5.553, 1.602, 20.844], [0.212, 3.758, 24.875], [7.171, 8.082, 20.895], [5.458, 7.863, 24.452], [0.208, 10.45, 23.346], [7.243, 4.414, 19.443], [7.208, 3.758, 24.877], [3.36, 2.757, 17.74], [0.208, 9.011, 24.875], [8.956, 1.364, 22.865], [7.21, 2.884, 20.822], [3.931, 4.446, 19.096], [5.583, 5.768, 19.144], [3.925, 0.306, 17.873], [9.0, 1.689, 20.819], [8.898, 6.997, 20.803], [8.958, 7.864, 24.452], [8.96, 6.615, 22.867], [3.71, 6.567, 24.824], [5.458, 2.612, 24.451], [5.456, 1.363, 22.865], [0.208, 1.317, 24.818], [2.062, 1.186, 17.471], [7.207, 9.009, 24.876], [0.352, 5.474, 21.116], [5.456, 6.611, 22.868], [5.639, 9.995, 14.222], [8.959, 2.612, 24.451], [1.958, 7.865, 24.455], [1.872, 9.728, 16.467], [7.145, 5.55, 21.2], [0.209, 5.202, 23.352], [5.46, 9.334, 23.059], [3.71, 5.201, 23.35], [7.21, 1.316, 24.822], [0.184, 9.451, 19.705], [7.209, 5.199, 23.35], [1.958, 6.615, 22.87], [1.959, 2.612, 24.447], [7.21, 10.45, 23.348], [3.709, 3.758, 24.875], [8.736, 2.486, 14.638], [6.937, 9.691, 17.237], [0.776, 3.623, 11.112], [0.705, 1.799, 11.418], [4.126, 3.271, 14.326], [0.13, 4.526, 12.587], [10.5, 2.9, 20.8], [3.63, 8.03, 21.052], [1.789, 4.254, 15.303], [9.085, 0.501, 19.03], [2.325, 2.93, 14.253], [5.056, 1.805, 17.604], [4.917, 1.636, 12.389], [5.735, 3.632, 18.03], [2.618, 8.47, 15.531], [5.761, 1.506, 14.05], [0.604, 0.113, 15.033], [4.713, 4.827, 13.524], [9.155, 4.234, 15.069], [0.518, 9.709, 11.946], [10.31, 1.615, 14.214], [6.303, 7.123, 16.832], [6.122, 8.738, 16.065], [8.955, 8.456, 19.216], [3.58, 6.034, 12.742], [1.923, 5.336, 16.799], [9.46, 1.782, 17.728], [7.679, 4.946, 17.149], [5.785, 5.428, 16.759], [6.131, 1.024, 18.952], [5.703, 5.396, 14.915], [3.841, 5.369, 17.081], [9.476, 6.936, 13.31], [2.212, 1.425, 15.231], [1.779, 6.902, 16.021], [7.684, 0.736, 13.838]]}, "structure_after_r2SCAN": {"cell_angstrom": [10.5, 10.5, 30.0], "elements": "Si O O O O Si Si O O O Si O Si O O Si Si O Si Si O O O O O O O Si O O Si O O O O O O O Si O Si Si O O Si O Si O O O O Si O O O O Si O O O Si O O Si O O Si O O Si Si Si O O O O Hf O O Hf Hf O O O O O Hf O O O O O Hf O O O Hf O O O O O O Hf O O Hf Hf Hf O O O O O Hf O O Hf Hf Hf O O Hf O O Hf O O O O Hf Hf O O Hf O Hf O Hf Hf O Hf Hf O Ti O Ti O O O O O O O Ti Ti O O Ti Ti Ti Ti O O O O Ti O O Ti Ti O Ti O O O O O O O", "tags": "111110100100100011010101010011010011110010011010100100100001111001011011112111211211121112121122212211112122121221111112222221212122112222122222111111111111111111111111111111111111", "positions_angstrom": [[9.046, 5.208, 16.265], [7.178, 9.321, 12.022], [2.88, 8.229, 11.556], [7.591, 8.467, 14.479], [8.892, 5.559, 19.289], [1.683, 9.349, 5.846], [9.139, 6.873, 9.537], [3.358, 4.165, 8.442], [4.925, 0.256, 5.604], [7.968, 7.784, 10.222], [9.61, 0.079, 6.031], [5.833, 0.377, 8.071], [3.514, 1.758, 11.49], [0.012, 7.313, 8.723], [5.95, 8.423, 5.275], [5.747, 9.278, 8.341], [8.636, 2.236, 9.904], [2.892, 0.299, 11.804], [7.364, 8.308, 6.119], [7.024, 3.696, 12.067], [2.105, 6.207, 7.69], [8.055, 4.911, 12.244], [8.967, 1.576, 5.853], [9.771, 3.377, 10.079], [4.511, 8.769, 7.395], [5.642, 9.042, 9.895], [7.072, 8.589, 7.702], [4.584, 9.181, 5.801], [9.148, 0.737, 10.374], [4.253, 8.475, 15.952], [1.116, 0.447, 8.152], [2.633, 2.992, 12.198], [8.209, 4.13, 6.543], [3.106, 8.949, 5.123], [9.052, 6.777, 15.82], [10.057, 9.059, 14.715], [7.397, 2.684, 10.868], [5.561, 4.351, 11.928], [8.014, 2.541, 6.775], [8.266, 6.064, 8.443], [7.087, 9.745, 13.544], [0.682, 6.831, 7.318], [0.907, 7.991, 6.24], [2.111, 9.334, 13.861], [6.615, 8.281, 10.936], [1.533, 2.036, 8.136], [0.168, 0.395, 10.865], [8.243, 2.182, 8.347], [1.587, 4.866, 10.038], [2.145, 10.183, 7.158], [6.48, 2.259, 6.367], [2.122, 9.471, 12.245], [10.131, 0.107, 7.588], [10.202, 5.732, 6.662], [0.003, 0.594, 16.592], [7.892, 6.78, 5.95], [8.597, 5.654, 6.893], [3.987, 2.076, 7.176], [8.492, 9.428, 5.711], [9.787, 6.145, 10.801], [9.494, 5.623, 12.291], [3.689, 6.389, 9.922], [7.003, 2.976, 13.558], [5.31, 1.259, 6.808], [0.48, 10.253, 5.152], [3.514, 2.009, 9.876], [3.064, 2.584, 8.375], [1.111, 10.392, 9.636], [5.522, 7.281, 11.62], [2.675, 5.5, 9.01], [3.905, 6.974, 11.428], [9.128, 7.767, 14.583], [1.683, 0.226, 19.077], [8.285, 2.003, 16.188], [1.91, 9.375, 22.95], [0.58, 2.586, 17.962], [7.16, 9.576, 19.263], [5.305, 8.68, 19.18], [8.908, 9.375, 22.949], [3.452, 9.54, 19.474], [1.911, 6.812, 20.639], [3.66, 9.049, 24.763], [1.898, 5.181, 18.792], [10.415, 5.009, 17.138], [10.312, 0.138, 21.12], [1.905, 1.403, 22.749], [0.025, 4.272, 19.3], [1.842, 8.203, 19.118], [3.625, 5.524, 20.857], [5.409, 4.124, 22.949], [4.308, 2.972, 20.149], [8.91, 4.127, 22.952], [5.37, 7.07, 20.655], [5.477, 1.637, 15.765], [3.658, 1.356, 24.703], [0.158, 6.608, 24.714], [3.66, 10.488, 23.232], [0.159, 8.0, 20.985], [7.159, 6.607, 24.708], [1.91, 4.127, 22.947], [8.735, 3.087, 18.761], [7.21, 0.231, 21.028], [3.983, 0.216, 20.96], [5.517, 1.602, 20.742], [0.162, 3.797, 24.762], [7.13, 8.092, 20.784], [5.408, 7.903, 24.339], [0.158, 10.49, 23.233], [7.194, 4.411, 19.344], [7.158, 3.798, 24.764], [3.309, 2.756, 17.648], [0.158, 9.051, 24.762], [8.906, 1.404, 22.752], [7.168, 2.89, 20.71], [3.877, 4.455, 19.001], [5.532, 5.77, 19.029], [3.887, 0.304, 17.764], [8.961, 1.697, 20.717], [8.864, 7.001, 20.688], [8.908, 7.904, 24.34], [8.91, 6.655, 22.755], [3.66, 6.607, 24.711], [5.408, 2.652, 24.338], [5.406, 1.402, 22.752], [0.158, 1.357, 24.705], [2.024, 1.18, 17.39], [7.157, 9.048, 24.763], [0.29, 5.506, 20.993], [5.406, 6.65, 22.755], [5.606, 9.98, 14.164], [8.909, 2.652, 24.338], [1.908, 7.904, 24.343], [1.846, 9.708, 16.401], [7.091, 5.574, 21.08], [0.159, 5.242, 23.24], [5.41, 9.374, 22.947], [3.66, 5.241, 23.238], [7.16, 1.356, 24.71], [0.137, 9.454, 19.596], [7.159, 5.239, 23.237], [1.908, 6.655, 22.758], [1.909, 2.652, 24.335], [7.16, 10.49, 23.236], [3.659, 3.798, 24.763], [8.698, 2.458, 14.559], [6.92, 9.674, 17.139], [0.784, 3.61, 11.094], [0.699, 1.786, 11.432], [4.128, 3.23, 14.269], [0.156, 4.512, 12.567], [10.448, 2.919, 20.695], [3.581, 8.043, 20.945], [1.783, 4.232, 15.206], [9.034, 0.489, 18.929], [2.326, 2.907, 14.176], [5.01, 1.807, 17.539], [4.927, 1.625, 12.306], [5.688, 3.643, 17.912], [2.579, 8.441, 15.473], [5.721, 1.487, 14.004], [0.566, 0.094, 14.957], [4.703, 4.802, 13.469], [9.122, 4.218, 14.955], [0.513, 9.691, 11.918], [10.252, 1.558, 14.123], [6.302, 7.091, 16.767], [6.095, 8.691, 16.007], [8.916, 8.448, 19.106], [3.557, 6.02, 12.71], [1.879, 5.321, 16.705], [9.417, 1.773, 17.642], [7.64, 4.903, 17.041], [5.748, 5.395, 16.691], [6.098, 1.015, 18.846], [5.698, 5.39, 14.832], [3.799, 5.343, 16.968], [9.456, 6.916, 13.254], [2.168, 1.401, 15.132], [1.704, 6.878, 15.92], [7.653, 0.724, 13.799]]}, "run_times": ["melt and quench of 2 cells with the learned potential PET-MAD, 64 runs (180 atoms): 2,387 to 5,662 s each on 4 vCPUs (AMD EPYC, Intel Xeon).", "r²SCAN relaxation, 128 runs (180 atoms): 97 to 650 s each on 16 vCPUs (AMD EPYC, Intel Xeon).", "HSE06 single point, 4 runs (180 atoms): 464 to 600 s each on 16 vCPUs (AMD EPYC)."]}